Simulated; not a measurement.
{"formula": "Zr3NiGe3", "space_group": "C2/m", "property": "relaxed structure and formation energy", "method": {"name": "r²SCAN", "program": "dft", "known_error": "On alloys and other crystals with few anions or none in our tests, it missed measured formation enthalpies by 0.05 eV per atom and volumes by 1.5% on average. Its competing phases and elements may have used any of our builds. Put on one zero, their energies agreed within 0.13 meV per atom in nine of ten, but about one magnetic run in fifty ended in another state."}, "notes": ["A learned potential took the relaxation's first steps, and DFT finished it. No distortion of lower symmetry was looked for, except any that an order of spins or orbitals brings, so the crystal may be unstable against one.", "The hull is built from a list of measured and predicted phases of these elements, in the same method. Most of those were relaxed by a learned potential and then loosely by DFT, which in a few left the potential's cell as it was.", "In our tests the cohesive energies of 22 transition metals missed by 0.4 eV per atom on average, and a compound carries its elements' errors in proportion.", "The states at the Fermi level are averaged over about 0.1 eV.", "A label such as Zr1 counts that element's sites, in the structure's order.", "The formation energy is relative to ω-Zr (lower in r²SCAN than its usual form), ferromagnetic fcc Ni and diamond Ge.", "Our list of phases has no other structure of this formula, so none was compared."], "values": {"formation_energy_eV_per_atom": -0.857, "energy_above_hull_meV_per_atom": 10, "cohesive_energy_eV_per_atom": 5.62, "band_gap_eV": 0.0, "states_at_fermi_level_per_eV_per_atom": 0.46, "unenhanced_sommerfeld_coefficient_mJ_per_K2_per_mol_of_atoms": 1.09, "density_g_per_cm3": 7.5, "volume_Å3_per_atom": 17.41, "magnetic_order": "none", "dimensions_of_bonding": 3, "is_polar": false, "nearest_neighbours_Å": {"Ni–Ge": 2.31, "Ge–Ge": 2.59, "Zr–Ge": 2.72}, "neighbours": {"Zr1": "7 Ge at 2.74 to 3.15 Å, 4 Ni (2 at 2.88, 1 at 2.90 and 1 at 3.18 Å) and 5 Zr at 3.35 to 3.73 Å", "Zr2": "7 Ge at 2.72 to 3.00 Å and 7 Zr at 3.34 to 3.73 Å", "Zr3": "6 Ge at 2.78 to 2.95 Å, 2 Ni at 2.92 Å and 6 Zr at 3.34 to 3.49 Å", "Ni": "4 Ge (2 at 2.31, 1 at 2.39 and 1 at 2.48 Å) and 6 Zr at 2.88 to 3.18 Å", "Ge1": "3 Ni (2 at 2.31 and 1 at 2.48 Å), 1 Ge at 2.70 Å and 6 Zr at 2.85 to 3.15 Å", "Ge2": "2 Ge at 2.59 and 2.63 Å and 7 Zr at 2.72 to 3.00 Å", "Ge3": "1 Ni at 2.39 Å, 1 Ge at 2.63 Å and 7 Zr at 2.74 to 2.95 Å"}, "shortest_distances_of_other_pairs_Å": {"Ni–Ni": 3.43}, "lowest_mixture_of_other_formulas": [{"formula": "ZrGe", "space_group": "Pnma", "share_of_atoms": 0.571, "formation_energy_eV_per_atom": -0.875, "structure_is_from": "the Materials Project"}, {"formula": "ZrNiGe", "space_group": "F-43m", "share_of_atoms": 0.429, "formation_energy_eV_per_atom": -0.855, "structure_is_by_analogy": true}], "energy_above_that_mixture_meV_per_atom": 10}, "structure": {"cell": {"a": 9.988, "b": 3.919, "c": 13.244, "beta": 109.87}, "sites": [["Zr", "4i", 0.0212, 0, 0.3799], ["Zr", "4i", 0.1027, 0, 0.9198], ["Zr", "4i", 0.243, 0, 0.229], ["Ni", "4i", 0.2635, 0, 0.6093], ["Ge", "4i", 0.3566, 0, 0.458], ["Ge", "4i", 0.3769, 0, 0.9245], ["Ge", "4i", 0.4749, 0, 0.7639]], "relaxed_in": "r²SCAN", "before_relaxation": {"source": "a calculated one from the Alexandria database", "space_group": "C2/m", "cell": {"a": 10.051, "b": 3.944, "c": 13.309, "beta": 109.86}, "sites": [["Zr", "4i", 0.0205, 0, 0.3797], ["Zr", "4i", 0.1028, 0, 0.92], ["Zr", "4i", 0.2422, 0, 0.2288], ["Ni", "4i", 0.2639, 0, 0.6098], ["Ge", "4i", 0.3569, 0, 0.4578], ["Ge", "4i", 0.3765, 0, 0.9243], ["Ge", "4i", 0.4764, 0, 0.7644]]}}, "notes_on_the_results": {"notes": ["The relaxed crystal is itself among the listed phases, one from Alexandria.", "No lower state came from starting with parallel or opposed spins."]}, "run_times": {"relaxation_and_ground_state": ["The learned potential PET-OMat, first guess at the structure, which DFT may not use (14 atoms): 7 s on 4 vCPUs (Intel Xeon).", "r²SCAN single point, 3 runs (14 atoms): from 18 s (36 k-points, spin-polarised) to 21 s (162 k-points, light settings) on 4 vCPUs, summing to 57 s.", "r²SCAN single point, 10 runs: from 10 s (14 atoms, 192 k-points, light settings) to 45 s (28 atoms, 72 k-points, spin-polarised, light settings) on 16 vCPUs (AMD EPYC), summing to 3.4 min.", "r²SCAN relaxation (14 atoms, 200 k-points, 5 steps): 16 s on 16 vCPUs (AMD EPYC).", "r²SCAN single point with band energies (14 atoms, 225 k-points, bands at 252 k-points): 27 s on 16 vCPUs (AMD EPYC).", "Together these used 69 vCPU-minutes."]}}